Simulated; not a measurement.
{"material": "amorphous Ni₇₅B₂₅", "nominal_atomic_percent": {"B": 25, "Ni": 75}, "how_its_cells_were_made": "The learned potential PET-MAD-S 1.6 cooled 6 melts of about 100 atoms (starting temperature 2400 to 2500 K) at 65 to 69 K/ps, with its pressure corrected to DFT's, to 45% of their starting temperature, and then to 300 K in a few ps. VASP, in r²SCAN at one k-point, with collinear spin from a ferromagnetic start, then relaxed each glass's atoms and volume at 0 K. So fast a quench leaves more disorder than a real glass has, and the composition may really crystallise or unmix.", "cell": "Number 3 of 6. One cell's values scatter about the glass's.", "atoms_in_the_cell": {"B": 24, "Ni": 73}, "structure": {"method": "A learned potential's quench, relaxed in r²SCAN by VASP.", "cubic_cell_side_angstrom": 9.702, "positions_angstrom": {"B": [[3.99, 7.13, 0.5], [3.75, 1.29, 7.33], [6.6, 0.28, 4.21], [0.98, 8.49, 2.53], [8.47, 7.71, 0.53], [7.12, 2.55, 7.5], [8.44, 7.13, 7.1], [0.02, 0.78, 6.01], [0.46, 3.79, 6.29], [2.33, 6.7, 4.99], [1.71, 3.28, 8.7], [1.43, 8.47, 9.02], [4.35, 2.58, 3.72], [2.91, 2.87, 4.89], [6.11, 1.26, 0.78], [6.78, 9.29, 7.59], [5.62, 5.82, 5.67], [8.69, 3.79, 0.15], [3.97, 4.1, 0.98], [3.71, 9.6, 2.34], [6.71, 5.35, 2.04], [4.2, 7.45, 7.2], [1.23, 2.54, 2.54], [8.85, 7.57, 4.35]], "Ni": [[8.26, 8.77, 5.98], [8.74, 5.15, 7.18], [8.25, 5.6, 0.72], [9.47, 3.08, 8.14], [8.95, 2.84, 3.17], [9.29, 4.63, 4.72], [6.32, 7.59, 6.7], [0.49, 6.95, 1.28], [8.53, 2.63, 5.94], [7.64, 2.05, 9.43], [0.01, 9.36, 0.35], [8.33, 6.09, 3.04], [4.51, 7.7, 2.3], [0.6, 9.0, 4.66], [7.11, 4.29, 8.66], [7.68, 6.26, 5.37], [0.39, 6.84, 5.94], [6.66, 1.03, 6.08], [5.38, 5.65, 7.73], [2.74, 6.92, 8.63], [2.23, 0.89, 1.11], [5.43, 3.11, 0.14], [0.91, 6.69, 3.59], [0.6, 4.6, 2.36], [6.07, 9.56, 2.28], [4.36, 1.87, 1.87], [2.64, 8.41, 3.65], [2.22, 3.28, 0.92], [1.41, 5.03, 7.49], [6.85, 8.11, 4.06], [4.52, 9.62, 0.53], [7.19, 9.25, 9.65], [3.37, 5.96, 3.56], [0.59, 8.95, 7.29], [5.68, 1.07, 8.36], [8.67, 8.52, 2.49], [4.7, 9.34, 6.65], [3.45, 5.74, 6.48], [0.1, 2.25, 0.8], [8.47, 0.82, 7.67], [5.04, 3.17, 7.44], [2.55, 2.98, 6.85], [6.73, 4.19, 6.24], [2.71, 1.25, 3.58], [7.94, 1.09, 1.86], [1.88, 4.68, 5.08], [0.7, 4.83, 9.68], [4.49, 7.45, 5.11], [4.69, 9.62, 4.17], [0.1, 6.99, 8.61], [3.46, 2.05, 9.06], [4.59, 4.19, 4.95], [7.33, 3.51, 1.61], [5.12, 4.12, 2.53], [3.08, 9.36, 8.41], [2.8, 3.7, 3.1], [0.93, 2.33, 4.83], [2.51, 8.05, 6.33], [6.27, 2.06, 3.56], [0.46, 0.72, 2.71], [8.43, 0.84, 4.31], [5.3, 5.63, 0.53], [5.77, 6.09, 3.64], [5.18, 7.88, 8.84], [2.79, 5.73, 1.29], [6.74, 7.33, 1.52], [1.24, 1.25, 8.47], [3.4, 4.51, 8.8], [7.13, 4.2, 3.96], [4.45, 1.82, 5.55], [2.44, 8.28, 1.06], [7.35, 6.91, 8.73], [2.24, 0.69, 6.05]]}}, "density": {"method": "The volume that VASP's r²SCAN gave after the learned potential's quench.", "known_error": "Against 31 measured amorphous metals it was 3% high on average, and its root-mean-square error in a change was 9%.", "g_per_cm3": 8.26}}